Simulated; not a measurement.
{"formula": "Na2Ca3B5O8(SO4)2(OH)2Cl", "space_group": "C2/c", "property": "point defect", "of": {"defect": "Cl vacancy"}, "method": {"name": "HSE06 supercell at one k-point, with the atoms held where r²SCAN left them after a search in PBEsol, and corrected for its size", "program": "VASP 6.6.1, with our DFT code for the band gap and the permittivities, and pydefect 0.10.1 for the correction", "known_error": "Seven anion vacancies' levels were 0.5 eV from measured ones on average."}, "notes": ["Charges from +1 to −1 were calculated, in a supercell of 198 atoms whose images lie 10.1 Å apart. There, at one mean-value k-point, away from Γ, VASP relaxed eight defect structures with PBEsol, and then, with r²SCAN, the best at each charge that the defect held. A relaxation stops, often at its first step in the second functional, once it is predicted to gain under 4 meV more in the first or 8 meV in the second, and that gain is counted. One that runs out of steps may have up to 50 meV left. The size correction (after Kumagai and Oba) uses a static permittivity of 6.8 to 7.9 by axis.", "Only the nearest neighbours are listed, so longer bonds may be left out.", "The remaining notes are on the crystal's structure and ground state.", "The gap in r²SCAN is typically 20 to 30% too narrow, by our tests."], "caution": "Some of these results are doubtful; see the notes after them.", "values": {"host_band_gap_eV": 7.51, "stable_charges": [1, -1], "transition_levels": [{"charges": "+1/-1", "above_valence_band_eV": 5.16, "below_conduction_band_eV": 2.35}]}, "structure": {"cell": {"a": 10.088, "b": 7.825, "c": 18.704, "beta": 92.82}, "sites": [["Na", "8f", 0.157, 0.2775, 0.0764], ["Ca", "4e", 0, 0.3928, 0.25], ["Ca", "8f", 0.0879, 0.2595, 0.5975], ["H", "8f", 0.1523, 0.0551, 0.423], ["B", "4e", 0, 0.8067, 0.25], ["B", "8f", 0.1658, 0.0137, 0.8175], ["B", "8f", 0.2397, 0.2694, 0.7496], ["S", "8f", 0.1376, 0.477, 0.4223], ["Cl", "4a", 0, 0, 0], ["O", "8f", 0.0128, 0.4548, 0.3759], ["O", "8f", 0.0397, 0.1017, 0.8151], ["O", "8f", 0.1105, 0.3114, 0.7297], ["O", "8f", 0.1352, 0.345, 0.9499], ["O", "8f", 0.1383, 0.3542, 0.4809], ["O", "8f", 0.154, 0.1425, 0.2725], ["O", "8f", 0.22, 0.0338, 0.3891], ["O", "8f", 0.2291, 0.3709, 0.2096], ["O", "8f", 0.2471, 0.0446, 0.6223]], "relaxed_in": "r²SCAN", "starting_structure": "a calculated one from the Materials Project"}, "ground_state": {"method": "r²SCAN", "program": "our DFT code", "energy_above_hull_meV_per_atom": 0, "magnetic_order": "none"}, "notes_on_the_results": {"notes": ["VASP then ran HSE06 on three of the defect's structures and on the perfect cell, with the atoms held. Those are the states that were stable in r²SCAN or might become so, and the hybrid hasn't tested any other charge. The valence-band top is the perfect cell's highest level, moved by r²SCAN's step from its k-point to the true top, and the gap of 7.5 eV is HSE06's by our DFT code.", "As the Fermi level rises through the gap, the defect's charge goes from +1 to −1. (+1/−1) lies 5.16 eV above the valence-band top and 2.35 eV below the conduction-band bottom. It takes more than one electron at once (negative U), and there the charge 0 lies 0.71 eV higher.", "Counting from the valence-band top, the study from r²SCAN's energies, in the same gap, has (+1/−1) at 5.01 eV.", "At a charge of +1, its 2 nearest H (at first 2.20 Å away) move about 0.25 Å outwards. At a charge of −1, one H atom nearby moves 2.7 Å, into the empty site, and then has 1 H at 1.53 Å.", "HSE06 often makes so wide a gap too narrow, by a few tenths of an eV or, in the widest, by over 2 eV, so levels may lie further from one edge or both than is given, and one just inside the true gap may be missed."]}, "run_times": {"this_property": ["Our DFT code, r²SCAN single point (66 atoms, 16 k-points): 10 s on 16 vCPUs (AMD EPYC).", "Our DFT code, HSE06 single point with band energies (66 atoms, 9 k-points, bands at 1 k-point): 3.3 min on 16 vCPUs (AMD EPYC).", "Our DFT code, r²SCAN single point with band energies (66 atoms, 30 k-points, bands at 4 k-points): 13 s on 16 vCPUs (AMD EPYC).", "Our DFT code, r²SCAN DFPT Γ-point phonons, permittivity and Born charges with their ground state (66 atoms, 16 k-points, further k-points of its own for the field's response): 4.1 min on 16 vCPUs (AMD EPYC).", "pydefect, finite-size charge corrections, 10 runs: 2 to 5 s each on 4 vCPUs, summing to 37 s.", "Its runs, timed or not, include those on the perfect crystal, and the semilocal search for the defect's structures."]}}